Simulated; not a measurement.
{"formula": "Li2PdCl5", "space_group": "Cmcm", "property": "band gap", "method": {"name": "HSE06, without phonons or spin–orbit coupling", "program": "dft", "known_error": "In our tests HSE06 closed several narrow gaps, of up to 0.3 eV, and an optical one of 0.75 eV. A zero can also be false where the real crystal has a lower symmetry."}, "notes": ["The calculation keeps the crystal's symmetry, so it could miss a gap that needs orbitals or charges to order, or atoms to pair."], "caution": "The crystal's structure or ground state is in some doubt; see the notes after the results.", "structure": {"cell": {"a": 5.029, "b": 11.918, "c": 11.44}, "sites": [["Li", "8f", 0, 0.163, 0.0714], ["Pd", "4c", 0, 0.8004, 0.25], ["Cl", "4c", 0, 0.2881, 0.25], ["Cl", "8f", 0, 0.0609, 0.6105], ["Cl", "8f", 0, 0.3322, 0.5968]], "relaxed_in": "r²SCAN+rVV10", "starting_structure": "a calculated one from the Alexandria database"}, "values": {"band_gap_eV": 0.0}, "ground_state": {"method": "r²SCAN+rVV10", "program": "dft", "energy_above_hull_meV_per_atom": 37, "band_gap_eV": 0.0, "magnetic_order": "none"}, "notes_on_the_results": {"notes": ["The remaining notes are on the crystal's structure and ground state.", "The crystal's strongest bonds, judged by their lengths, formed layers before its relaxation, and now form a three-dimensional network.", "In our runs, under 1% of the halogen-rich crystals that began from a measured structure were metals without moments. So the real crystal may distort, split its valences or take moments, and have a gap, though HSE06 seldom opened one in such a metal's own structure."]}, "run_times": {"this_property": ["HSE06 single point with band energies (16 atoms, 81 k-points, bands at 9 k-points): 30 s on 16 vCPUs (AMD EPYC).", "HSE06 single point (16 atoms, 81 k-points): 28 s on 16 vCPUs (AMD EPYC).", "Together these used 15 vCPU-minutes."]}}